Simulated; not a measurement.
{"formula": "BaMg2MnTe4", "space_group": "Cmcm", "property": "magnetic ordering temperature, exchange couplings and magnons", "method": {"name": "r²SCAN linear response, with a classical Monte Carlo", "program": "The DFT code and UppASD 6.0.2", "known_error": "On insulators it came within a fifth of the measured ordering temperature for 10 of 16 in our first test, but within a quarter for only 3 of 11 in a second, where it gave 0.5 to 5 times the measured one."}, "notes": ["The spins are turned slightly, with all the electrons free to relax, and the energy is mapped on E = −Σ J e·e over pairs of unit vectors, so a positive J favours parallel spins.", "The response is on a k-mesh of 24 points, with 332 empty bands and a smearing of 0.05 eV.", "The Curie–Weiss temperature is much rougher than an ordering temperature, and can have the wrong sign where couplings compete.", "A coupling's neighbours are the number of such pairs that an atom of its first site has, on average.", "With the same couplings, quantum spins S would have mean-field and Curie–Weiss temperatures (S + 1)/S times as large as these classical ones.", "For Cr, Mn, Fe and Ni, r²SCAN's couplings are about 1.1 to 1.7 times too strong (judging by Alaei et al., arXiv:2504.15764). Classical spins order too low, which partly hides that in the temperature.", "The values leave out spin–orbit coupling.", "The remaining notes are on the crystal's structure and ground state.", "Without a U, the gap in r²SCAN+rVV10 of a compound with moments on an open d shell can be several times too narrow.", "With spin–orbit coupling a gap in r²SCAN+rVV10 is usually too narrow, so it needn't be nearer the real one than the gap without.", "r²SCAN+rVV10 can choose the wrong magnetic order, or give one to a crystal that really has none."], "caution": "Some of these results are doubtful; see the notes after them.", "values": {"neel_temperature_K": null, "mean_field_temperature_K": 190, "curie_weiss_temperature_K": -234, "model_keeps_the_order": true, "magnon_bandwidth_meV": 22, "mean_spins_with_what_they_induce_μB": {"Mn": 4.9}, "chief_couplings": [{"pair": "Mn–Mn", "distance_Å": 4.39, "neighbours": 2, "spins": "opposed", "J_meV": -24.7}, {"pair": "Mn–Mn", "distance_Å": 7.68, "neighbours": 4, "spins": "half opposed", "J_meV": -0.9}, {"pair": "Mn–Mn", "distance_Å": 8.29, "neighbours": 4, "spins": "half opposed", "J_meV": -1.9}]}, "structure": {"cell": {"a": 4.391, "b": 14.716, "c": 15.011}, "sites": [["Ba", "4c", 0, 0.1247, 0.25], ["Mg", "8f", 0, 0.3755, 0.055], ["Mn", "4c", 0, 0.8434, 0.25], ["Te", "4a", 0, 0, 0], ["Te", "4c", 0, 0.446, 0.25], ["Te", "8f", 0, 0.262, 0.6071]], "relaxed_in": "r²SCAN+rVV10", "starting_structure": "a calculated one from the Alexandria database"}, "ground_state": {"method": "r²SCAN+rVV10", "program": "dft", "energy_above_hull_meV_per_atom": 84, "magnetic_order": "antiferromagnetic"}, "notes_on_the_results": {"notes": ["In this calculation it is an insulator.", "All of one atom's couplings add up to: Mn +49.4 meV. In such a sum each counts as positive where it favours this order. The model fades them out between 7 and 14 Å, and each sum is of the faded ones, though the chief couplings are given whole. In the model, parallel spins lie 55 meV per spin above this order, with the structure held.", "This order isn't quite stable in the model, but cooling it in UppASD finds nothing that is lower by a thousandth of its energy.", "In a classical Monte Carlo (UppASD) it orders at 20 K, against 190 K in mean field. Many other orders have almost the same energy, and the order in which the simulated sample began may only be frozen in, so the Monte Carlo's figure is an upper bound.", "The magnons are from linear spin-wave theory without anisotropy, and the long waves depend too much on distant couplings to be settled.", "The remaining notes are on the crystal's structure and ground state.", "The ground state's band edges weren't searched for again with spin–orbit coupling, so its gap with that may be too wide."]}, "run_times": {"this_property": ["r²SCAN single point (32 atoms, 20 k-points, spin-polarised, light settings): 15 s on 16 vCPUs (Intel Xeon).", "r²SCAN single point with exchange couplings (32 atoms, 24 k-points, spin-polarised): 8.4 min on 32 vCPUs (Intel Xeon).", "UppASD, classical Heisenberg Monte Carlo temperature scan with the model's ground state and spin waves (4 spins and 92 couplings per cell, supercells of some thousands of spins): 24 s on 16 vCPUs (Intel Xeon).", "Together these used 4.6 vCPU-hours."]}}